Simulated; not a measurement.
{"formula": "Li2Nb(PO4)2", "space_group": "Pnnm", "property": "effective masses", "method": {"name": "r²SCAN without spin–orbit coupling or phonons, as the bare bands' conductivity masses, averaged over each edge's carriers at 300 K", "program": "The DFT code and BoltzTraP2 26.3.1"}, "notes": ["A carrier's mass is the harmonic mean over directions.", "The distance to the next band is the least at one k-point, among the states within 0.1 eV of the edge.", "The moments are held in their order, which a real crystal may have lost at 300 K. Another order, even of nearly the same energy, can halve or double a heavy mass.", "Values are capped at 50 mₑ. A heavier mass is only rough, and the interpolation's noise can make it far too light.", "The remaining notes are on the crystal's structure and ground state.", "r²SCAN can choose the wrong magnetic order, or give one to a crystal that really has none."], "caution": "Some of these results are doubtful; see the notes after them.", "structure": {"cell": {"a": 7.88, "b": 7.99, "c": 5.209}, "sites": [["Li", "4g", 0.076, 0.3597, 0], ["Nb", "2a", 0, 0, 0], ["P", "4g", 0.296, 0.6965, 0], ["O", "4g", 0.1551, 0.5716, 0], ["O", "4g", 0.2213, 0.8782, 0], ["O", "8h", 0.0917, 0.1802, 0.2579]], "relaxed_in": "r²SCAN", "starting_structure": "a calculated one from the Alexandria database"}, "values": {"electron_mass_mₑ": 3.9, "electron_masses_by_direction_mₑ": {"along a": 2.6, "along b": 4.5, "along c": 5.8}, "electron_density_of_states_mass_mₑ": 3.0, "effective_density_of_conduction_states_at_300_K_per_cm3": 1.3e+20, "distance_to_the_next_conduction_band_of_its_spin_eV": 0.05, "hole_mass_mₑ": 15, "hole_masses_by_direction_mₑ": {"along c": 5.8, "along b": "over 50", "along a": "over 50"}, "hole_density_of_states_mass_mₑ": 17, "effective_density_of_valence_states_at_300_K_per_cm3": 1.7e+21, "distance_to_the_next_valence_band_of_its_spin_eV": 0.0}, "ground_state": {"method": "r²SCAN", "program": "dft", "energy_above_hull_meV_per_atom": 46, "magnetic_order": "antiferromagnetic"}, "notes_on_the_results": {"notes": ["Holes: 5.84 mₑ along c, 56 along b and 110 along a, with a harmonic mean of 15.1. Their density-of-states mass, with all bands and valleys, is 16.6 mₑ. Two bands of one spin meet at the edge, to within 5 meV.", "The gap of these bands, 0.84 eV, is well under HSE06's, 2.21, so their edges may be other states than the real ones, or have other shapes.", "The magnetic cell is twice as large as the crystal's primitive cell. That folds the bands, so the next band can be the same one, brought from another wavevector.", "The remaining notes are on the crystal's structure and ground state.", "Without a U, the gap in r²SCAN of a compound with moments on an open d shell can be several times too narrow."], "on_the_method": {"known_error": "We have no test on magnets or on bands as narrow as its electrons' and holes', whose masses depend strongly on the functional, and whose real carriers often hop as small polarons."}}, "run_times": {"this_property": ["r²SCAN single point with band energies, 5 runs (52 atoms, 64 k-points, spin-polarised): from 89 s (bands at 21 k-points) to 13 min (bands at 320 k-points) on 16 vCPUs (Intel Xeon), summing to 33 min.", "BoltzTraP2, band interpolation and Boltzmann transport (52 atoms, 12 bands, 156 irreducible k-points): 5 s on 4 vCPUs (AMD EPYC).", "Together these used 8.9 vCPU-hours."]}}